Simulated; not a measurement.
{"formula": "Sc3MoO6", "space_group": "R-3", "property": "Bader charges", "method": {"name": "r²SCAN+U (U = 2.7 eV on Mo), with Bader's analysis of the density", "program": "our DFT code", "known_error": "In our tests on over 100 crystals, our DFT code's and VASP's mean charges of an element differed by 0.01 e in the median, and by about 0.3 e at most, in perchlorates, where our DFT code's match a calculation with all the electrons."}, "notes": ["A Bader charge is not an oxidation state: in a salt it's usually smaller, and in an alloy it also counts how the atoms share the space.", "Our own script averages the atoms' charges, and gives any maximum of the density on a bond between two like atoms of a non-metal or metalloid to those atoms.", "The remaining notes are on the crystal's structure and ground state.", "The gap in r²SCAN+U may be too narrow, but a U on Mo or W can also open a gap in a crystal that is really a metal.", "r²SCAN+U can choose the wrong magnetic order, or give one to a crystal that really has none.", "In r²SCAN+U, our DFT code puts Mo₂O₃, of which our lists have no measured sample, 0.2 eV per Mo below a mixture of Mo and MoO₂, while VASP, whose U acts on differently defined d orbitals, puts it 0.1 above. So the energy of a reaction in which trivalent Mo changes its valence is unsure by a few tenths of an eV per Mo, which can bear on the energy above the hull."], "values": {"mean_charges_e": {"Sc": 2.1, "Mo": 1.93, "O": -1.37}, "mean_basin_volumes_Å3": {"Sc": 8.8, "Mo": 12.5, "O": 13.6}}, "structure": {"cell": {"a": 8.915, "c": 10.51}, "sites": [["Sc", "18f", 0.0403, 0.2658, 0.2083], ["Mo", "3a", 0, 0, 0], ["Mo", "3b", 0, 0, 0.5], ["O", "18f", 0.0213, 0.218, 0.4005], ["O", "18f", 0.0272, 0.1875, 0.8674]], "relaxed_in": "r²SCAN+U (U = 2.7 eV on Mo)", "starting_structure": "a calculated one from the Alexandria database"}, "ground_state": {"method": "r²SCAN+U", "program": "our DFT code", "energy_above_hull_meV_per_atom": 18, "magnetic_order": "antiferromagnetic"}, "run_times": {"this_property": ["Our DFT code, r²SCAN+U single point with Bader charges (40 atoms, 108 k-points, spin-polarised): 58 s on 16 vCPUs (Intel Xeon)."]}}